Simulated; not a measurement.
{"formula": "Cs2NaZrOF5", "space_group": "I4mm", "property": "relaxed structure and formation energy", "method": {"name": "r²SCAN", "program": "dft", "known_error": "On oxides and halides in our tests, it missed measured formation enthalpies by 0.07 eV per atom and volumes by 1% on average. Its competing phases and elements may have used any of our builds. Put on one zero, their energies agreed within 0.13 meV per atom in nine of ten, but about one magnetic run in fifty ended in another state."}, "notes": ["A learned potential took the relaxation's first steps, and DFT finished it. No distortion of lower symmetry was looked for, except any that an order of spins or orbitals brings, so the crystal may be unstable against one.", "The hull is built from a list of measured and predicted phases of these elements, in the same method. Most of those were relaxed by a learned potential and then loosely by DFT, which in a few left the potential's cell as it was.", "In our tests the cohesive energies of 22 transition metals missed by 0.4 eV per atom on average, and a compound carries its elements' errors in proportion.", "A label such as F1 counts that element's sites, in the structure's order.", "Our list of phases has no other structure of this formula, so none was compared.", "The gap of a halide in r²SCAN is typically 25 to 35% too narrow, by our tests."], "values": {"formation_energy_eV_per_atom": -3.374, "energy_above_hull_meV_per_atom": 11, "cohesive_energy_eV_per_atom": 4.91, "band_gap_eV": 5.5, "gap_is_direct": true, "least_direct_gap_eV": 5.5, "density_g_per_cm3": 4.56, "volume_Å3_per_atom": 17.89, "magnetic_order": "none", "dimensions_of_bonding": 3, "is_polar": true, "nearest_neighbours_Å": {"Zr–O": 1.86, "Zr–F": 2.08, "Na–O": 2.39, "Cs–F": 3.12}, "neighbours": {"Cs": "10 F (4 at 3.12, 2 at 3.16 and 4 at 3.21 Å) and 2 O at 3.17 Å [CsF₁₀O₂ cuboctahedron]", "Na": "1 O at 2.39 Å and 5 F (4 at 2.40 and 1 at 2.48 Å) [NaOF₅ octahedron]", "Zr": "1 O at 1.86 Å and 5 F (4 at 2.08 and 1 at 2.23 Å) [ZrOF₅ octahedron, uneven bonds, angles 85 to 95°]", "O": "1 Zr at 1.86 Å, 1 Na at 2.39 Å and 4 Cs at 3.17 Å", "F1": "1 Zr at 2.23 Å, 1 Na at 2.48 Å and 4 Cs at 3.16 Å", "F2": "1 Zr at 2.08 Å, 1 Na at 2.40 Å and 4 Cs (2 at 3.12 and 2 at 3.21 Å)"}, "shortest_distances_of_other_pairs_Å": {"Cs–Zr": 3.8, "Cs–Na": 3.82}, "lowest_mixture_of_other_formulas": [{"formula": "Cs2ZrF6", "space_group": "P-3m1", "share_of_atoms": 0.45, "formation_energy_eV_per_atom": -3.694, "structure_is_from": "the Materials Project"}, {"formula": "CsF", "space_group": "Fm-3m", "share_of_atoms": 0.2, "formation_energy_eV_per_atom": -2.856, "structure_is_from": "the Materials Project"}, {"formula": "NaF", "space_group": "Fm-3m", "share_of_atoms": 0.2, "formation_energy_eV_per_atom": -2.951, "structure_is_from": "the Materials Project"}, {"formula": "ZrO2", "space_group": "P2_1/c", "share_of_atoms": 0.15, "formation_energy_eV_per_atom": -3.742, "structure_is_from": "the Materials Project"}], "energy_above_that_mixture_meV_per_atom": 11}, "structure": {"cell": {"a": 6.322, "c": 8.952}, "sites": [["Cs", "4b", 0, 0.5, 0], ["Na", "2a", 0, 0, 0.2394], ["Zr", "2a", 0, 0, 0.7654], ["O", "2a", 0, 0, 0.9729], ["F", "2a", 0, 0, 0.5163], ["F", "8c", 0.2319, 0.2319, 0.7432]], "relaxed_in": "r²SCAN", "before_relaxation": {"source": "a calculated one from the Alexandria database", "space_group": "I4mm", "cell": {"a": 6.427, "c": 9.128}, "sites": [["Cs", "4b", 0, 0.5, 0], ["Na", "2a", 0, 0, 0.2376], ["Zr", "2a", 0, 0, 0.765], ["O", "2a", 0, 0, 0.9721], ["F", "2a", 0, 0, 0.5167], ["F", "8c", 0.231, 0.231, 0.7426]]}}, "notes_on_the_results": {"notes": ["Through its 1 O and 5 F, Na shares corners with 6 Zr. Through its 1 O and 5 F, Zr shares corners with 6 Na. That count leaves out Cs.", "The formation energy is relative to bcc Cs, bcc Na, ω-Zr (lower in r²SCAN than its usual form), O₂ molecules and F₂ molecules.", "No moments survive from a start with parallel spins.", "The band gap is direct, at Γ."]}, "run_times": {"relaxation_and_ground_state": ["The learned potential PET-MAD, first guess at the structure, which DFT may not use (10 atoms): 14 s on 4 vCPUs (AMD EPYC).", "r²SCAN single point, 2 runs (10 atoms): 17 s (75 k-points, spin-polarised) and 17 s (6×6×6 k-mesh) on 4 vCPUs (Intel Xeon).", "r²SCAN relaxation (10 atoms, 75 k-points, 5 steps): 18 s on 4 vCPUs (Intel Xeon).", "r²SCAN single point with band energies, 2 runs (10 atoms, 75 k-points): 10 s (bands at 4 k-points) and 29 s (bands at 59 k-points) on 4 vCPUs (Intel Xeon).", "Together these used 7.0 vCPU-minutes."]}}